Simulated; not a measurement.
{"formula": "La2CuZn3", "space_group": "Pmm2", "property": "optical response and colour of a metal", "method": {"name": "r²SCAN", "program": "dft", "known_error": "In our tests on 21 metals, its reflectance near 633 nm missed the measured one by 4 percentage points in the median, but by 19 to 28 in copper, TiN and AuAl₂, and in an earlier test by 38 in VN."}, "notes": ["The spectrum is that of independent particles, without local fields or spin–orbit coupling. The free electrons' damping isn't calculated, but taken as 0.1 eV. The transitions between bands are smeared by 0.1 eV, and their lifetimes, which would smooth peaks and dips, are left out.", "A reflectance is a flat surface's at normal incidence, and the colour is that of its mirror reflection in daylight. They and ε are means over polarisations. The film is free-standing and has that mean ε, and the sunlight is AM1.5G. The sphere is far smaller than the wavelength, and a value for a range is a mean over photon energy.", "r²SCAN misplaces the f levels of La, so the transitions from or to them are unreliable.", "The lowest plasmon is taken as the first energy at which ε₁ rises through zero with an ε₂ under 2, or under 5 if that zero is sharp. The strongest peak of energy loss can lie far higher. Over 8 eV ε₁ often grazes zero, so the plasmon can be many eV wide, and another zero could have counted. Its energy hasn't been tested against measurement."], "structure": {"cell": {"a": 3.696, "b": 4.546, "c": 7.893}, "sites": [["La", "1a", 0, 0, 0], ["La", "1b", 0, 0.5, 0.4807], ["Cu", "1c", 0.5, 0, 0.3244], ["Zn", "1c", 0.5, 0, 0.6552], ["Zn", "1d", 0.5, 0.5, 0.1563], ["Zn", "1d", 0.5, 0.5, 0.8203]], "relaxed_in": "r²SCAN", "starting_structure": "a calculated one from the Alexandria database"}, "values": {"unscreened_plasma_energy_of_free_electrons_eV": 3.79, "least_unscreened_plasma_energy_over_polarisations_eV": 3.56, "polarisation_of_plasmon_and_onset": "none, as they are those of the mean ε", "lowest_plasmon_eV": 12.17, "interband_onset_eV": null, "reflectance_percent": {"450 nm": 54, "550 nm": 64, "633 nm": 65, "650 nm": 66}, "permittivity_at_633_nm": {"ε1": -9.8, "ε2": 14}, "interband_ε2": {"0.5 eV": 88, "0.75 eV": 52, "1 eV": 39, "1.25 eV": 34, "1.5 eV": 26, "2 eV": 13, "3 eV": 6.5, "5 eV": 7.3}, "plasmonic_quality_−ε1/ε2_at_633_nm": 0.72, "colour_CIELAB": {"L*": 84, "a*": -4, "b*": 8, "C*": 8}, "sunlight_absorbed_by_an_opaque_piece_percent": 33, "daylight_through_a_10_nm_film_percent": 32, "width_of_hyperbolic_range_eV": 0.0, "absorption_of_a_small_sphere_in_water_um2_per_um3": {"400 to 700 nm": 28, "700 to 1350 nm": 4.3}, "mean_interband_ε2_from_800_to_2500_nm": 44}, "ground_state": {"method": "r²SCAN", "program": "dft", "energy_above_hull_meV_per_atom": 26, "magnetic_order": "none"}, "notes_on_the_results": {"notes": ["The free electrons' plasma energy is 3.79 eV (3.9 along a, 3.6 along b and 3.9 along c). The mean ε₁ first rises through zero at 3.95 eV, but with an ε₂ of 5.5 that is too damped to count as a plasmon. The lowest zero that is sharp, or has little loss, is the plasmon at 12.17 eV.", "Up to 8 eV, the mean ε₂ of the transitions between bands has a local peak of 7.3 at 4.7 eV. It is already over 1 at 0.3 eV, the lowest energy that is looked at, so no onset is given. A clear window, in which it stays under 1 just above the plasmon, is looked for only where the plasmon lies under 5 eV.", "At 633 nm, depending on the polarisation, it reflects 70% along a, 63% along b and 62% along c, a contrast of 8 points.", "The absorption of a small sphere of it in water has no strong, clear peak between 0.5 and 5 eV, but rises to 64 μm² per μm³ by 5 eV. The sphere's plasmon needs ε₁ near −3.5 and a small ε₂.", "From 3.73 eV to 4.80 eV, ε₁ is negative for one polarisation and positive for another. But to count as hyperbolic it has to be larger in size than ε₂ in both, and no such range is 0.05 eV wide. Within that stretch it comes nearest at 3.96 eV, where ε is −3.3 + 5.7i along a, 2.1 + 5.5i along b and 1.4 + 5.6i along c."]}, "run_times": {"this_property": ["r²SCAN single point with independent-particle optics (6 atoms, 448 k-points, 224-point k-mesh for the optics, 103 bands, k·p interpolation between the k-points): 1.8 min on 4 vCPUs (AMD EPYC)."]}}